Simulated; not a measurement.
{"formula": "CaNi4Ga8", "space_group": "I4/mmm", "property": "plasma frequency and Fermi velocity", "method": {"name": "r²SCAN", "program": "The DFT code and BoltzTraP2 26.3.1", "known_error": "In our tests on 28 metals, its plasma frequencies missed the measured ones by 13% in the median and were mostly too high, most of all in the magnets Fe and FeSn, at 1.7 and 2.6 times the measured."}, "notes": ["BoltzTraP2 interpolated the bands from 285 irreducible k-points. The sums over the Fermi surface are at 300 K, without spin–orbit coupling. The plasma frequency is Drude's, unscreened. All electrons are taken to have one mean free path λ, which isn't calculated. Correlations that make electrons heavier are left out."], "structure": {"cell": {"a": 8.504, "c": 5.117}, "sites": [["Ca", "2a", 0, 0, 0], ["Ni", "8f", 0.25, 0.25, 0.25], ["Ga", "8i", 0.3425, 0, 0], ["Ga", "8j", 0.2754, 0.5, 0]], "relaxed_in": "r²SCAN", "starting_structure": "a calculated one from the Alexandria database"}, "values": {"plasma_frequency_eV": 4.4, "rms_fermi_velocity_1e5_m_per_s": 6.02, "resistivity_times_mean_free_path_1e-16_ohm_m2": 16.2, "lowest_plasma_frequency_eV": 3.71, "highest_plasma_frequency_eV": 4.71, "resistivity_times_mean_free_path_along_best_axis_1e-16_ohm_m2": 14.5, "resistivity_times_mean_free_path_along_worst_axis_1e-16_ohm_m2": 20.9}, "ground_state": {"method": "r²SCAN", "program": "dft", "energy_above_hull_meV_per_atom": 73, "magnetic_order": "none"}, "notes_on_the_results": {"notes": ["The plasma frequency is 4.71 eV in the ab plane and 3.71 along c, with a root mean square of 4.40. On their own k-mesh, these sums have 0.29 states per eV and atom at the Fermi level.", "The resistivity times λ is 14.5 × 10⁻¹⁶ Ω m² in the ab plane and 20.9 along c, with a harmonic mean of 16.2."]}, "run_times": {"this_property": ["r²SCAN single point with band energies (13 atoms, 256 k-points, bands at 51 k-points): 26 s on 4 vCPUs (AMD EPYC).", "r²SCAN single point with band energies, 4 runs (13 atoms, 256 k-points): from 13 s (bands at 120 k-points) to 21 s (bands at 320 k-points) on 16 vCPUs (AMD EPYC), summing to 73 s.", "BoltzTraP2, band interpolation and Boltzmann transport, 3 runs (13 atoms, 7 bands): from 7 s (51 irreducible k-points) to 10 s (285 irreducible k-points) on 4 vCPUs (AMD EPYC), summing to 24 s.", "Together these used 23 vCPU-minutes."]}}